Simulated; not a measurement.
{"formula": "ThOSe", "space_group": "P4/nmm", "property": "point defect", "of": {"defect": "Sm on Th's site"}, "method": {"name": "HSE06 supercell at one k-point, with the atoms held where r²SCAN left them after a search in PBEsol, and corrected for its size, with the 4f electrons of Sm held in the core, as many as Sm³⁺ has", "program": "VASP 6.6.1, with our DFT code for the band gap and the permittivities, and pydefect 0.10.1 for the correction", "known_error": "This sort of defect wasn't checked systematically, but donors' levels deeper than 0.1 eV were 0.3 eV from measured ones on average, and anion vacancies' 0.5 eV; any level at which the 4f shell of Sm gains or loses an electron is missing, and so is any charge that needs one."}, "notes": ["Charges from +1 to −1 were calculated, in a supercell of 48 atoms whose images lie 10.7 Å apart. There, at one mean-value k-point, away from Γ, VASP relaxed eight defect structures with PBEsol, and then, with r²SCAN, the best at each charge that the defect held. A relaxation stops, often at its first step in the second functional, once it is predicted to gain under 4 meV more in the first or 8 meV in the second, and that gain is counted. One that runs out of steps may have up to 50 meV left. The size correction (after Kumagai and Oba) uses a static permittivity of 22 to 26 by axis.", "Only the nearest neighbours are listed, so longer bonds may be left out.", "A shallow level's depth isn't the hybrid's own, since the model takes its mass and permittivity from the study in r²SCAN.", "The remaining notes are on the crystal's structure and ground state.", "The gap in r²SCAN is typically 20 to 30% too narrow, by our tests.", "With spin–orbit coupling a gap in r²SCAN is usually too narrow, so it needn't be nearer the real one than the gap without."], "caution": "Some of these results are doubtful; see the notes after them.", "structure": {"origin_choice": 2, "cell": {"a": 4.038, "c": 7.071}, "sites": [["Th", "2c", 0.25, 0.25, 0.1876], ["O", "2a", 0.75, 0.25, 0], ["Se", "2c", 0.25, 0.25, 0.6384]], "relaxed_in": "r²SCAN", "starting_structure": "a measured one from the Crystallography Open Database"}, "values": {"host_band_gap_eV": 1.61, "stable_charges": [0, -1], "transition_levels": [{"charges": "0/-1", "above_valence_band_eV": 0.01, "below_conduction_band_eV": 1.6, "kind": "shallow acceptor"}]}, "ground_state": {"method": "r²SCAN", "program": "our DFT code", "energy_above_hull_meV_per_atom": 0, "magnetic_order": "none"}, "notes_on_the_results": {"notes": ["VASP then ran HSE06 on two of the defect's structures and on the perfect cell, with the atoms held. Those are the states that were stable in r²SCAN or might become so, and the hybrid hasn't tested any other charge. The valence-band top is the perfect cell's highest level, moved by r²SCAN's step from its k-point to the true top, and the gap of 1.6 eV is HSE06's by our DFT code. These values leave out spin–orbit coupling, which narrows the ground state's gap by 0.20 eV.", "As the Fermi level rises through the gap, the defect's charge goes from 0 to −1. (0/−1) is shallow: no deeper state of its hole was found, and a hydrogen-like model with a calculated band mass of 0.5 free-electron masses binds it by roughly 0.011 eV. No positive state was found to be stable in the gap.", "Counting from the valence-band top, the study from r²SCAN's energies, in the same gap, has (0/−1) shallow, about 0.011 eV from the valence-band top by a hydrogen-like model.", "At a charge of −1, it has 4 O at 2.47 Å and 5 Se at 3.09 to 3.17 Å, where Th had 4 O at 2.42 Å and 5 Se at 3.11 to 3.19 Å.", "In HSE06 some of the charge is in a band at a charge of 0, so that state is left out.", "The 4f electrons of Sm are held in the core, so any band edge, level or trapping that they would bring is left out. Much of the conduction-band bottom lies on Th, whose 5f levels r²SCAN misplaces, so the defect's levels are less sure than usual.", "These further numbers aren't settled. A state at a charge of 0 isn't counted, since some of the charge is in a band. If it is counted, then by HSE06's own states, at 0 and −1, (0/−1) lies 0.03 eV above the valence-band top. The energy of so spread a hole depends on the cell. At its one k-point, the perfect crystal's highest filled level lies 0.25 eV below the valence-band top, and the hole gains up to 0.14 eV by exchange with itself."]}, "run_times": {"this_property": ["Our DFT code, r²SCAN single point (6 atoms, 72 k-points): 6 s on 4 vCPUs (AMD EPYC).", "Our DFT code, HSE06 single point (6 atoms, 128 k-points): 35 s on 16 vCPUs (AMD EPYC).", "Our DFT code, r²SCAN single point with band energies (6 atoms, 144 k-points, bands at 4 k-points): 7 s on 4 vCPUs (AMD EPYC).", "Our DFT code, r²SCAN DFPT Γ-point phonons, permittivity and Born charges with their ground state (6 atoms, 192 k-points, further k-points of its own for the field's response): 34 s on 16 vCPUs (AMD EPYC).", "pydefect, finite-size charge corrections, 10 runs: 2 to 3 s each on 4 vCPUs, summing to 21 s.", "Its runs, timed or not, include those on the perfect crystal, and the semilocal search for the defect's structures."]}}